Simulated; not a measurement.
{"formula": "ScNbRu2", "space_group": "P4/mmm", "property": "optical response and colour of a metal", "method": {"name": "r²SCAN", "program": "dft", "known_error": "In our tests on 21 metals, its reflectance near 633 nm missed the measured one by 4 percentage points in the median, but by 19 to 28 in copper, TiN and AuAl₂, and in an earlier test by 38 in VN."}, "notes": ["The spectrum is that of independent particles, without local fields or spin–orbit coupling. The free electrons' damping isn't calculated, but taken as 0.1 eV. The transitions between bands are smeared by 0.1 eV, and their lifetimes, which would smooth peaks and dips, are left out.", "A reflectance is a flat surface's at normal incidence, and the colour is that of its mirror reflection in daylight. They and ε are means over polarisations. The film is free-standing and has that mean ε, and the sunlight is AM1.5G. The sphere is far smaller than the wavelength, and a value for a range is a mean over photon energy.", "The lowest plasmon is taken as the first energy at which ε₁ rises through zero with an ε₂ under 2, or under 5 if that zero is sharp. The strongest peak of energy loss can lie far higher. Over 8 eV ε₁ often grazes zero, so the plasmon can be many eV wide, and another zero could have counted. Its energy hasn't been tested against measurement."], "structure": {"cell": {"a": 4.487, "c": 3.165}, "sites": [["Sc", "1a", 0, 0, 0], ["Nb", "1c", 0.5, 0.5, 0], ["Ru", "2e", 0, 0.5, 0.5]], "relaxed_in": "r²SCAN", "starting_structure": "a calculated one from the Open Quantum Materials Database"}, "values": {"unscreened_plasma_energy_of_free_electrons_eV": 4.84, "least_unscreened_plasma_energy_over_polarisations_eV": 4.68, "polarisation_of_plasmon_and_onset": "none, as they are those of the mean ε", "lowest_plasmon_eV": 11.26, "interband_onset_eV": null, "reflectance_percent": {"450 nm": 58, "550 nm": 59, "633 nm": 58, "650 nm": 58}, "permittivity_at_633_nm": {"ε1": 17, "ε2": 36}, "interband_ε2": {"0.5 eV": 14, "0.75 eV": 27, "1 eV": 26, "1.25 eV": 25, "1.5 eV": 24, "2 eV": 36, "3 eV": 27, "5 eV": 15}, "colour_CIELAB": {"L*": 81, "a*": 0, "b*": 1, "C*": 1}, "sunlight_absorbed_by_an_opaque_piece_percent": 43, "daylight_through_a_10_nm_film_percent": 12, "width_of_hyperbolic_range_eV": 0.0, "absorption_of_a_small_sphere_in_water_um2_per_um3": {"400 to 700 nm": 7.9, "700 to 1350 nm": 3.6}, "mean_interband_ε2_from_800_to_2500_nm": 24}, "ground_state": {"method": "r²SCAN", "program": "dft", "energy_above_hull_meV_per_atom": 25, "magnetic_order": "none"}, "notes_on_the_results": {"notes": ["The free electrons' plasma energy is 4.84 eV (4.7 across c and 5.1 along c). The mean ε₁ first rises through zero at 0.72 eV, but with an ε₂ of 32 that is too damped to count as a plasmon. The lowest zero that is sharp, or has little loss, is the plasmon at 11.26 eV.", "Up to 8 eV, the mean ε₂ of the transitions between bands has a local peak of 37 at 2.1 eV. It is already over 1 at 0.3 eV, the lowest energy that is looked at, so no onset is given. A clear window, in which it stays under 1 just above the plasmon, is looked for only where the plasmon lies under 5 eV.", "At 633 nm, depending on the polarisation, it reflects 59% across c and 57% along c, a contrast of 3 points by the unrounded values.", "The absorption of a small sphere of it in water has no strong, clear peak between 0.5 and 5 eV, but rises to 36 μm² per μm³ by 5 eV. The sphere's plasmon needs ε₁ near −3.5 and a small ε₂.", "From 2.91 eV to 3.03 eV, ε₁ is negative for one polarisation and positive for another, and that is the widest of several such stretches. But to count as hyperbolic it has to be larger in size than ε₂ in both, and no such range is 0.05 eV wide. Within that stretch it comes nearest at 2.99 eV, where ε is −0.78 + 27i across c and 1.0 + 28i along c.", "The remaining notes are on the crystal's structure and ground state.", "The crystal lies 25 meV per atom above another structure of this formula, one from the Materials Project in space group Fm-3m."]}, "run_times": {"this_property": ["r²SCAN single point with independent-particle optics (4 atoms, 882 k-points, 441-point k-mesh for the optics, 70 bands, k·p interpolation between the k-points): 42 s on 4 vCPUs (AMD EPYC)."]}}